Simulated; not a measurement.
{"formula": "Pu3BiH3", "space_group": "Pm-3n", "property": "plasma frequency and Fermi velocity", "method": {"name": "r²SCAN", "program": "The DFT code and BoltzTraP2 26.3.1", "known_error": "In our tests on 28 metals, its plasma frequencies missed the measured ones by 13% in the median and were mostly too high, most of all in the magnets Fe and FeSn, at 1.7 and 2.6 times the measured."}, "notes": ["BoltzTraP2 interpolated the bands from 506 irreducible k-points. The sums over the Fermi surface are at 300 K, without spin–orbit coupling. The plasma frequency is Drude's, unscreened. All electrons are taken to have one mean free path λ, which isn't calculated. Correlations that make electrons heavier are left out.", "In reality an actinide's 5f bands are much changed by spin–orbit coupling and by correlation, which are left out, so these figures are only a rough guide wherever those bands reach the Fermi level.", "These are the figures of the magnetic order that is given, and can change much with that order.", "The remaining notes are on the crystal's structure and ground state.", "A partly filled 5f shell has several states in r²SCAN, and a calculation can end in one that is up to 0.1 eV per atom above the lowest, with another gap and another ranking of the magnetic orders. In our tests, r²SCAN's volumes for metals with moments on plutonium ran from 6% too small to 10% too large.", "The ground state's moments on plutonium are the spins alone, without the orbital moments that spin–orbit coupling brings. The real moments on plutonium, and their order, may be quite different, and in many such metals they vanish.", "DFT can miss strong correlation in the 5f bands of plutonium, so the real states at the Fermi level may be quite different.", "r²SCAN can give a metal moments that are too large, or that the real one lacks, and can choose the wrong order."], "structure": {"cell": {"a": 6.378}, "sites": [["Pu", "6c", 0.25, 0, 0.5], ["Bi", "2a", 0, 0, 0], ["H", "6d", 0.25, 0.5, 0]], "relaxed_in": "r²SCAN", "starting_structure": "a calculated one from the Alexandria database"}, "values": {"plasma_frequency_eV": 1.34, "rms_fermi_velocity_1e5_m_per_s": 1.12, "resistivity_times_mean_free_path_1e-16_ohm_m2": 40.4, "spin_polarisation_of_current_percent": 76}, "ground_state": {"method": "r²SCAN", "program": "dft", "energy_above_hull_meV_per_atom": 30, "magnetic_order": "ferromagnetic"}, "notes_on_the_results": {"notes": ["The mean plasma frequency is 1.26 eV for the majority spin and 0.47 eV for the minority spin, which add in squares. In these sums the two spins have 1.02 and 0.01 states per eV and atom, with root-mean-square velocities of 1.05 and 3.61 × 10⁵ m/s. With one relaxation time, the current's spin polarisation is 76%, in favour of the majority spin."]}, "run_times": {"this_property": ["r²SCAN single point with band energies, 10 runs (14 atoms, 500 k-points, spin-polarised): from 47 s (bands at 20 k-points) to 2.8 min (bands at 253 k-points) on 16 vCPUs (Intel Xeon), summing to 17 min.", "BoltzTraP2, band interpolation and Boltzmann transport, 5 runs (14 atoms, 22 bands): from 8 s (20 irreducible k-points) to 17 s (506 irreducible k-points) on 4 vCPUs (AMD EPYC), summing to 52 s.", "Together these used 4.7 vCPU-hours."]}}